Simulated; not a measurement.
{"formula": "Mg2Pt2Ga3", "space_group": "C2/m", "property": "optical response and colour of a metal", "method": {"name": "r²SCAN", "program": "dft", "known_error": "In our tests on 21 metals, its reflectance near 633 nm missed the measured one by 4 percentage points in the median, but by 19 to 28 in copper, TiN and AuAl₂, and in an earlier test by 38 in VN."}, "notes": ["The spectrum is that of independent particles, without local fields or spin–orbit coupling. The free electrons' damping isn't calculated, but taken as 0.1 eV. The transitions between bands are smeared by 0.1 eV, and their lifetimes, which would smooth peaks and dips, are left out.", "A reflectance is a flat surface's at normal incidence, and the colour is that of its mirror reflection in daylight. They and ε are means over polarisations. The film is free-standing and has that mean ε, and the sunlight is AM1.5G. The sphere is far smaller than the wavelength, and a value for a range is a mean over photon energy.", "The lowest plasmon is taken as the first energy at which ε₁ rises through zero with an ε₂ under 2, or under 5 if that zero is sharp. The strongest peak of energy loss can lie far higher. Over 8 eV ε₁ often grazes zero, so the plasmon can be many eV wide, and another zero could have counted. Its energy hasn't been tested against measurement."], "values": {"unscreened_plasma_energy_of_free_electrons_eV": 5.63, "least_unscreened_plasma_energy_over_polarisations_eV": 3.97, "polarisation_of_plasmon_and_onset": "in the direction in which the crystal conducts best", "lowest_plasmon_eV": 16.25, "interband_onset_eV": null, "reflectance_percent": {"450 nm": 53, "550 nm": 56, "633 nm": 60, "650 nm": 60}, "permittivity_at_633_nm": {"ε1": -3.7, "ε2": 19}, "interband_ε2": {"0.5 eV": 42, "0.75 eV": 29, "1 eV": 28, "1.25 eV": 22, "1.5 eV": 20, "2 eV": 18, "3 eV": 14, "5 eV": 6.2}, "plasmonic_quality_−ε1/ε2_at_633_nm": 0.19, "colour_CIELAB": {"L*": 80, "a*": 1, "b*": 3, "C*": 3}, "sunlight_absorbed_by_an_opaque_piece_percent": 38, "daylight_through_a_10_nm_film_percent": 25, "width_of_hyperbolic_range_eV": 0.0, "absorption_of_a_small_sphere_in_water_um2_per_um3": {"400 to 700 nm": 17, "700 to 1350 nm": 5.4}, "mean_interband_ε2_from_800_to_2500_nm": 27}, "structure": {"cell": {"a": 9.362, "b": 4.068, "c": 6.72, "beta": 111.13}, "sites": [["Mg", "4i", 0.3395, 0, 0.1996], ["Pt", "4i", 0.3672, 0, 0.7919], ["Ga", "2a", 0, 0, 0], ["Ga", "4i", 0.1289, 0, 0.4572]], "relaxed_in": "r²SCAN", "starting_structure": "a calculated one from the Alexandria database"}, "ground_state": {"method": "r²SCAN", "program": "dft", "energy_above_hull_meV_per_atom": 5, "magnetic_order": "none"}, "notes_on_the_results": {"notes": ["The free electrons' plasma energy is 5.63 eV (6.9 along b, 5.6 nearly perpendicular to the ab plane and 4.0 at 4° from a). The plasmon is given for light polarised in the direction in which the crystal conducts best. With the transitions between bands, the lowest plasmon lies at 16.25 eV, where that polarisation's ε₁ rises through zero and ε₂, with the free electrons' part, is 0.79.", "For light polarised in the direction in which the crystal conducts best, the ε₂ of the transitions between bands is already over 1 at 0.3 eV, the lowest energy that is looked at, so no onset is given. A clear window, in which it stays under 1 just above the plasmon, is looked for only where the plasmon lies under 5 eV.", "At 633 nm, by axis, ε is −13 + 15i along b, −3.8 + 18i at 34° from c and 5.3 + 25i at 55° from a. Depending on the polarisation, the reflectance runs from 54 to 69%, a contrast of 15 points.", "The absorption of a small sphere of it in water has no strong, clear peak between 0.5 and 5 eV, but rises to 80 μm² per μm³ by 5 eV. The sphere's plasmon needs ε₁ near −3.5 and a small ε₂.", "From 1.21 eV to 2.73 eV, ε₁ is negative for one polarisation and positive for another. But to count as hyperbolic it has to be larger in size than ε₂ in both, and no such range is 0.05 eV wide. Within that stretch it comes nearest at 1.63 eV, where ε is −16 + 21i along b and 9.8 + 21i at 55° from c."]}, "run_times": {"this_property": ["r²SCAN single point with independent-particle optics (7 atoms, 525 k-points, 46 empty bands, k·p interpolation between the k-points): 69 min on 4 vCPUs (AMD EPYC)."]}}